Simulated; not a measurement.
{"formula": "BiFeSe", "space_group": "P2_1/c", "property": "band gap", "method": {"name": "HSE06, without phonons or spin–orbit coupling", "program": "dft", "known_error": "In our tests HSE06 left no gap in two magnets that are measured to have one of about 1 eV or more."}, "notes": ["The calculation keeps the crystal's symmetry, so it could miss a gap that needs orbitals or charges to order, or atoms to pair.", "The remaining notes are on the crystal's structure and ground state.", "r²SCAN can give a metal moments that are too large, or that the real one lacks, and can choose the wrong order."], "structure": {"cell": {"a": 6.573, "b": 6.55, "c": 6.615, "beta": 112.07}, "sites": [["Bi", "4e", 0.1385, 0.1359, 0.3686], ["Fe", "4e", 0.3063, 0.5113, 0.3001], ["Se", "4e", 0.3428, 0.6348, 0.6611]], "relaxed_in": "r²SCAN", "starting_structure": "a calculated one from the Alexandria database"}, "values": {"band_gap_eV": 0.0}, "ground_state": {"method": "r²SCAN", "program": "dft", "energy_above_hull_meV_per_atom": 214, "band_gap_eV": 0.0, "band_gap_with_spin_orbit_eV": 0.0, "magnetic_order": "antiferromagnetic"}, "notes_on_the_results": {"notes": ["The remaining notes are on the crystal's structure and ground state.", "Spin–orbit coupling takes the ground state's density of states at the Fermi level from 0.43 to 0.29 per eV per atom."]}, "run_times": {"this_property": ["HSE06 single point with band energies, 2 runs (24 atoms, 32 k-points, bands at 10 k-points, spin-polarised): 4.8 to 6.3 min each on 32 vCPUs (Intel Xeon).", "PBEsol+U single point, 2 runs (24 atoms, 9 k-points, spin-polarised): 9 to 53 s each on 4 vCPUs.", "PBEsol+U search for the lowest filling of the orbitals (24 atoms, 9 k-points, spin-polarised, light settings): 2.2 min on 4 vCPUs (AMD EPYC).", "Together these used 6.2 vCPU-hours."]}}